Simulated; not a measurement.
{"formula": "BaCr2S3", "space_group": "Cmcm", "property": "Bader charges", "method": {"name": "r²SCAN, with Bader's analysis of the density", "program": "our DFT code", "known_error": "In our tests on over 100 crystals, our DFT code's and VASP's mean charges of an element differed by 0.01 e in the median, and by about 0.3 e at most, in perchlorates, where our DFT code's match a calculation with all the electrons."}, "notes": ["A Bader charge is not an oxidation state: in a salt it's usually smaller, and in an alloy it also counts how the atoms share the space.", "Our own script averages the atoms' charges, and gives any maximum of the density on a bond between two like atoms of a non-metal or metalloid to those atoms.", "Electrons between the atoms, as in an electride, count as an atom's unless the density has a maximum there.", "The remaining notes are on the crystal's structure and ground state.", "Without a U, r²SCAN can turn an insulating sulfide or selenide with moments into a metal, as r²SCAN did GaV₄S₈ in our tests, though most such metals had no gap in HSE06 either.", "r²SCAN can give a metal moments that are too large, or that the real one lacks, and can choose the wrong order.", "r²SCAN's large moments on Cr made several metals' volumes over 5% too large in our tests.", "r²SCAN puts the magnetic metals Cr, Fe and Co too low in energy beside many of their compounds, so this crystal's energy above the hull may be too high."], "caution": "The crystal's structure or ground state is in some doubt; see the notes after the results.", "values": {"mean_charges_e": {"Ba": 1.55, "Cr": 0.99, "S": -1.18}, "mean_basin_volumes_Å3": {"Ba": 27.8, "Cr": 11.8, "S": 28.2}}, "structure": {"cell": {"a": 8.735, "b": 11.811, "c": 5.278}, "sites": [["Ba", "4c", 0, 0.1955, 0.25], ["Cr", "8e", 0.3539, 0, 0], ["S", "4c", 0, 0.6257, 0.25], ["S", "8g", 0.2127, 0.8796, 0.25]], "relaxed_in": "r²SCAN", "starting_structure": "a calculated one from the Alexandria database"}, "ground_state": {"method": "r²SCAN", "program": "our DFT code", "energy_above_hull_meV_per_atom": 153, "magnetic_order": "antiferromagnetic"}, "notes_on_the_results": {"notes": ["The remaining notes are on the crystal's structure and ground state.", "In its magnetic order, a distortion shifts atoms by up to 0.01 Å, which is averaged out in the structure that is given."]}, "run_times": {"this_property": ["Our DFT code, r²SCAN single point with Bader charges (24 atoms, 180 k-points, spin-polarised): 65 s on 16 vCPUs (AMD EPYC)."]}}